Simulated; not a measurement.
{"formula": "ScMgSn", "space_group": "P6_3/mmc", "property": "optical response and colour of a metal", "method": {"name": "r²SCAN", "program": "dft", "known_error": "In our tests on 21 metals, its reflectance near 633 nm missed the measured one by 4 percentage points in the median, but by 19 to 28 in copper, TiN and AuAl₂, and in an earlier test by 38 in VN."}, "notes": ["The spectrum is that of independent particles, without local fields or spin–orbit coupling. The free electrons' damping isn't calculated, but taken as 0.1 eV. The transitions between bands are smeared by 0.1 eV, and their lifetimes, which would smooth peaks and dips, are left out.", "A reflectance is a flat surface's at normal incidence, and the colour is that of its mirror reflection in daylight. They and ε are means over polarisations. The film is free-standing and has that mean ε, and the sunlight is AM1.5G. The sphere is far smaller than the wavelength, and a value for a range is a mean over photon energy. The dip is the lowest clear local minimum from 390 to 750 nm, and its place is only rough.", "The lowest plasmon is taken as the first energy at which ε₁ rises through zero with an ε₂ under 2, or under 5 if that zero is sharp. The strongest peak of energy loss can lie far higher. Over 8 eV ε₁ often grazes zero, so the plasmon can be many eV wide, and another zero could have counted. Its energy hasn't been tested against measurement."], "caution": "The crystal's structure or ground state is in some doubt; see the notes after the results.", "structure": {"cell": {"a": 4.839, "c": 6.491}, "sites": [["Sc", "2a", 0, 0, 0], ["Mg", "2c", "1/3", "2/3", 0.25], ["Sn", "2d", "1/3", "2/3", 0.75]], "relaxed_in": "r²SCAN", "starting_structure": "a calculated one from the Alexandria database"}, "values": {"unscreened_plasma_energy_of_free_electrons_eV": 3.43, "least_unscreened_plasma_energy_over_polarisations_eV": 2.91, "polarisation_of_plasmon_and_onset": "along c", "lowest_plasmon_eV": 13.83, "interband_onset_eV": null, "reflectance_percent": {"450 nm": 45, "550 nm": 44, "633 nm": 44, "650 nm": 45}, "permittivity_at_633_nm": {"ε1": 2.8, "ε2": 14}, "dip_in_reflectance": {"wavelength_nm": 520, "reflectance_percent": 44}, "interband_ε2": {"0.5 eV": 44, "0.75 eV": 38, "1 eV": 27, "1.25 eV": 27, "1.5 eV": 23, "2 eV": 14, "3 eV": 18, "5 eV": 8.5}, "colour_CIELAB": {"L*": 72, "a*": 1, "b*": -1, "C*": 2}, "sunlight_absorbed_by_an_opaque_piece_percent": 47, "daylight_through_a_10_nm_film_percent": 30, "width_of_hyperbolic_range_eV": 0.0, "absorption_of_a_small_sphere_in_water_um2_per_um3": {"400 to 700 nm": 14, "700 to 1350 nm": 6.0}, "mean_interband_ε2_from_800_to_2500_nm": 32}, "ground_state": {"method": "r²SCAN", "program": "dft", "energy_above_hull_meV_per_atom": 60, "magnetic_order": "none"}, "notes_on_the_results": {"notes": ["The free electrons' plasma energy is 3.43 eV (2.9 across c and 4.3 along c). The plasmon is given for light polarised along c, where the crystal conducts best. That polarisation's ε₁ first rises through zero at 0.89 eV, but with an ε₂ of 14 that is too damped to count as a plasmon. The lowest zero that is sharp, or has little loss, is the plasmon at 13.83 eV.", "Up to 8 eV, the mean ε₂ of the transitions between bands has a local peak of 21 at 3.5 eV. For light polarised along c, the ε₂ of the transitions between bands is already over 1 at 0.3 eV, the lowest energy that is looked at, so no onset is given. A clear window, in which it stays under 1 just above the plasmon, is looked for only where the plasmon lies under 5 eV.", "The absorption of a small sphere of it in water has no strong, clear peak between 0.5 and 5 eV, but rises to 52 μm² per μm³ by 5 eV. The sphere's plasmon needs ε₁ near −3.5 and a small ε₂.", "From 0.90 eV to 1.39 eV, ε₁ is negative for one polarisation and positive for another, and that is the widest of several such stretches. But to count as hyperbolic it has to be larger in size than ε₂ in both, and no such range is 0.05 eV wide. Within that stretch it comes nearest at 1.08 eV, where ε is −5.3 + 31i across c and 12 + 12i along c.", "The remaining notes are on the crystal's structure and ground state.", "The crystal lies 60 meV per atom above another structure of this formula, one from our own calculations in space group I4/mmm."]}, "run_times": {"this_property": ["r²SCAN single point with independent-particle optics (6 atoms, 567 k-points, 84 bands, k·p interpolation between the k-points): 59 s on 4 vCPUs (Intel Xeon)."]}}